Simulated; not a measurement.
{"formula": "ZnGa2Se2S2", "space_group": "C2", "property": "lattice thermal conductivity", "of": {"temperature_K": 600}, "method": {"name": "the phonons' Boltzmann equation with three-phonon, four-phonon and isotope scattering, and wave-like tunnelling between branches, on forces from r²SCAN", "program": "The DFT code, phono3py 4.13 and FourPhonon 1.3, with our own scripts for the force constants", "known_error": "In our test of r²SCAN near 300 K on 44 crystals that are bonded in three dimensions, it lay typically 13% above single crystals' measured values and 50% above polycrystals', and one in ten was off by a factor of 2."}, "notes": ["Se and S are ordered here on sites with like surroundings, over which a real sample may mix them at random. The conductivity is the ordered model's. Scattering by disorder is left out, so the disordered alloy's may be several times lower, above all where it mixes unlike masses.", "The conductivity is a mean over directions, for the perfect lattice as it is at 0 K, whether or not that survives to this temperature.", "The force constants were fitted to the forces in 206 randomly displaced supercells, with Born charges found by perturbation theory with r²SCAN.", "The strongest bonds set the cubic forces' share, which says little of a loosely held atom.", "The carriers' medians are weighted by the heat that each mode carries, and that of the free path needn't be the product of the other two. These medians follow whichever modes still carry the heat, so more scattering can raise them.", "Branches are counted from the lowest at each wavevector.", "The phonons' mesh has 1,638 wavevectors, and a listed mode's share of the heat is that of all its equivalent wavevectors together. The modes nearest Γ also stand for the longer waves that the mesh misses, so their shares, and those of the lowest frequencies, depend on the mesh.", "Tunnelling between branches is in the conductivity, and is left out of the shares of the heat and of the medians.", "An element's sites are numbered in the order in which the structure lists them.", "Wavevectors q are in the reciprocal axes of the conventional cell.", "The remaining notes are on the crystal's structure and ground state.", "The gap in r²SCAN is typically 20 to 30% too narrow, by our tests."], "structure": {"cell": {"a": 7.623, "b": 10.638, "c": 5.431, "beta": 134.11}, "sites": [["Zn", "2a", 0, 0, 0], ["Ga", "2a", 0, 0.4975, 0], ["Ga", "2b", 0, 0.7401, 0.5], ["Se", "4c", 0.2324, 0.3619, 0.4951], ["S", "4c", 0.2434, 0.6241, -0.0026]], "relaxed_in": "r²SCAN", "starting_structure": "a calculated one from the Open Quantum Materials Database"}, "values": {"conductivity_W_per_m_K": 4.9, "conductivity_by_axis_W_per_m_K": {"a": 4.2, "b": 5.8, "c": 4.3}, "principal_conductivities_W_per_m_K": [4.2, 4.7, 5.8], "isotopically_pure_conductivity_W_per_m_K": 5.0, "conductivity_in_100_nm_grains_W_per_m_K": 2.9, "conductivity_by_axis_within_one_100_nm_grain_W_per_m_K": {"a": 2.6, "b": 3.4, "c": 2.6}, "frequency_below_which_heat_is_carried_in_100_nm_grains_cm-1": {"50%": 53, "90%": 96}, "percent_of_heat_by_the_lowest_three_branches_in_100_nm_grains": 85, "lattice_thermal_diffusivity_mm2_per_s": 2.7, "isochoric_heat_capacity_MJ_per_m3_K": 1.79, "heat_carriers": {"median_free_path_nm": 61, "median_speed_km_per_s": 2.4, "median_lifetime_ps": 23, "percent_of_heat_capacity_that_carries_half_the_heat": 0.98}, "frequency_below_which_heat_is_carried_cm-1": {"50%": 44, "90%": 78}, "percent_of_heat_by_frequency_cm-1": {"0 to 20": 15, "20 to 40": 30, "40 to 60": 31, "60 to 80": 14, "80 to 100": 4, "100 to 120": 2, "over 120": 4}, "percent_of_heat_by_branch": {"1": 36, "2": 28, "3": 26, "4": 2, "5": 1, "6": 1, "7 to 21": 5}, "modes_that_carry_the_most_heat": [{"branch": 3, "at": "q = (0, 1/7, 0)", "equivalent_wavevectors": 2, "frequency_cm-1": 18, "speed_km_per_s": 4.1, "lifetime_ps": 160, "percent_of_heat": 2.5}, {"branch": 1, "at": "q = (1/9, 0, −1/13)", "equivalent_wavevectors": 2, "frequency_cm-1": 12, "speed_km_per_s": 2.7, "lifetime_ps": 200, "percent_of_heat": 1.7}, {"branch": 3, "at": "q = (1/9, 1/7, −1/13)", "equivalent_wavevectors": 4, "frequency_cm-1": 32, "speed_km_per_s": 4.6, "lifetime_ps": 33, "percent_of_heat": 1.4}, {"branch": 3, "at": "q = (0, 0, 1/13)", "equivalent_wavevectors": 2, "frequency_cm-1": 27, "speed_km_per_s": 4.0, "lifetime_ps": 59, "percent_of_heat": 1.4}, {"branch": 1, "at": "q = (0, 1/7, 0)", "equivalent_wavevectors": 2, "frequency_cm-1": 12, "speed_km_per_s": 3.0, "lifetime_ps": 150, "percent_of_heat": 1.3}, {"branch": 2, "at": "q = (0, 1/7, 0)", "equivalent_wavevectors": 2, "frequency_cm-1": 15, "speed_km_per_s": 3.0, "lifetime_ps": 140, "percent_of_heat": 1.3}, {"branch": 1, "at": "q = (1/9, 1/7, 0)", "equivalent_wavevectors": 4, "frequency_cm-1": 17, "speed_km_per_s": 2.3, "lifetime_ps": 100, "percent_of_heat": 1.2}, {"branch": 2, "at": "q = (0, 1/7, 1/13)", "equivalent_wavevectors": 4, "frequency_cm-1": 18, "speed_km_per_s": 2.4, "lifetime_ps": 97, "percent_of_heat": 1.2}], "heat_capacity_weighted_anharmonic_linewidth_percent_of_frequency": 2.4, "cubic_forces_at_classical_thermal_displacements_percent_of_harmonic": 25, "four_phonon_percent_of_heat_carrying_phonons_scattering": 13, "tunnelling_percent_of_conductivity": 3}, "ground_state": {"method": "r²SCAN", "program": "dft", "energy_above_hull_meV_per_atom": 6, "magnetic_order": "none"}, "notes_on_the_results": {"notes": ["The direction of the lowest principal value lies 15° from a.", "The conductivity would be 15% higher without four-phonon scattering, and unchanged in the relaxation-time approximation.", "Our own correction for the longest sound waves, which phono3py's mesh samples poorly, gives 10% of the conductivity.", "The grains' walls are taken to scatter every phonon. The conductivity in grains includes 0.13 W/(m K) of tunnelling, which was calculated again with the walls' scattering added to the modes' widths. The values by axis within one grain include tunnelling.", "By the fitted force constants, the lowest optical mode at Γ is 88 cm⁻¹, with 42% of its kinetic energy on Se, 33% on Zn and 17% on Ga (11% on Ga1); and the lowest mode of the waves that double the cell, at q = (0, 0, 1/2), is 53 cm⁻¹, with 43% of its kinetic energy on Se, 34% on Ga (22% on Ga2 and 12% on Ga1) and 17% on Zn. A mode can be low because its atoms are heavy, so these shares needn't show which atom is held most loosely.", "A separate calculation of its harmonic spectrum, by frozen waves, found no imaginary mode at its own wavevectors."]}, "run_times": {"this_property": ["Drawing of randomly displaced supercells: 1 s on 4 vCPUs (Intel Xeon).", "r²SCAN single point, 54 runs: from 8 s (21 atoms, 32 k-points) to 18 s (35 atoms, 24 k-points) on 16 vCPUs (AMD EPYC), summing to 9.8 min.", "r²SCAN single point, 156 runs: from 13 s (21 atoms, 12 k-points) to 31 s (35 atoms, 9 k-points) on 4 vCPUs (AMD EPYC), summing to 56 min.", "r²SCAN DFPT permittivity and Born charges with their ground state (7 atoms, 96 k-points, further k-points of its own for the field's response): 28 s on 16 vCPUs (AMD EPYC).", "phono3py and FourPhonon, phonon Boltzmann transport with three-phonon scattering and randomly sampled four-phonon processes, after a fit of force constants to given forces (7 atoms, 1,638 three-phonon q-points): 9.5 min on 16 vCPUs (Intel Xeon).", "Together these used 9.0 vCPU-hours."]}}